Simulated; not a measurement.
{"formula": "TiAl3", "space_group": "Pm-3m", "property": "dilute substitutional solute", "of": {"solute": "Nb"}, "method": {"name": "r²SCAN supercell, relaxed in a fixed cell and corrected for its strain", "program": "dft", "known_error": "In pure non-magnetic metals, plain r²SCAN missed 22 measured heats of solution by 0.13 eV on average and up to 0.5, 32 changes of volume by 0.6 Å³ and up to 3.8, with transition metals' the worst, and 18 bindings with a vacancy by 0.07 eV and up to 0.2, and all three heats at saturation were 0.3 to 0.7 eV too high; no compound was checked."}, "notes": ["One atom of Nb took the place of one of Ti or Al in a supercell of 48 atoms that repeats every 9.7 Å, and the atoms were relaxed in the fixed cell. Each of two unlike sites was calculated."], "caution": "The crystal's structure or ground state is in some doubt; see the notes after the results.", "values": {"replaces": "Ti", "heat_of_solution_from_its_element_eV": -1.24, "chemical_potential_of_the_replaced_atom_for_that_heat_from_its_element_eV": -1.63, "heat_of_solution_at_saturation_eV": 0.76, "change_of_volume_Å3_per_solute_atom": 0.9, "strongest_binding_with_a_neighbouring_vacancy_that_is_not_rare_at_that_chemical_potential_eV": 0.01, "that_vacancy_is_of": "Ti"}, "structure": {"cell": {"a": 3.956}, "sites": [["Ti", "1a", 0, 0, 0], ["Al", "3c", 0, 0.5, 0.5]], "relaxed_in": "r²SCAN", "starting_structure": "a calculated one from the Materials Cloud three-dimensional crystals database, as copied in the data set Massive Atomic Diversity"}, "ground_state": {"method": "r²SCAN", "program": "dft", "energy_above_hull_meV_per_atom": 33, "magnetic_order": "none"}, "notes_on_the_results": {"notes": ["Its heat of solution on Ti is −1.24 eV, counted from bcc Nb (space group Im-3m), so dissolving it gives off heat. That is for the growth of the host that favours the solute most, with a chemical potential, counted from the element at 0 K, of −1.63 eV for Ti, in equilibrium with elemental Al. The heat would be −0.34 eV on Al, in the growth that favours each. So those differences needn't be site preferences. The Nb prefers the site of Ti to that of Al by 1.12 eV where the host is grown poorest in Ti, and the site of Ti to that of Al by 0.24 eV where it is poorest in Al. At saturation the heat on Ti is 0.76 eV, with chemical potentials, counted from the elements at 0 K, of −1.34 eV for Nb and −0.97 eV for Ti, in equilibrium with solid TiNbAl₆ (structure by analogy). That heat depends on how stable solid TiNbAl₆ really is, for which only a predicted structure was used. The higher the heat at saturation, the less dissolves.", "With the Nb on Ti, relaxing moves the nearest atoms: 12 Al by 0.02 Å outwards. The Nb stays on the site, and as nearest neighbours has 12 Al at 2.81 Å. By the cell's stress and the host's bulk modulus, each atom of Nb would swell the crystal by 0.9 Å³, or 6% of a mean atom's volume. The Nb has next to no moment.", "On Al the Nb would change the volume by +5.4 Å³, and has 8 Al at 2.77 Å and 4 Ti at 2.86 Å.", "Its binding energy with a vacancy of Ti at 3.96 Å is 0.01 eV, which is too little to tell from none. There the Nb, which is on Ti, hardly moves towards the empty site or away. With other neighbours it is 0.08 eV for Al at 2.80 Å. Each is counted from the solute and the vacancy in cells of their own, with every cell corrected for its strain. A lone vacancy takes −0.47 eV on Ti and 1.07 eV on Al, in the growth for which the heat of solution is given. A kind that takes over 0.3 eV more than the cheapest is rare, and its binding doesn't count.", "No site between the atoms was calculated. Each cell was relaxed again after the Nb, or a lone vacancy's neighbour, had been pushed 0.3 Å off its place, so that no symmetry could hold it. That gained no more than 0.02 eV. A lower form may still have been missed. Zero-point motion and the entropy of vibrations are left out.", "The remaining notes are on the crystal's structure and ground state.", "The crystal lies 33 meV per atom above another structure of this formula, in space group I4/mmm."]}, "run_times": {"this_property": ["Choice of a supercell: 3 s on 16 vCPUs (Intel Xeon).", "r²SCAN single point, 3 runs (4 atoms, 2,592 k-points): 10 to 18 s each on 4 vCPUs, summing to 45 s.", "r²SCAN single point, 14 runs: from 28 s (48 atoms, 3×3×3 k-mesh, spin-polarised) to 2.4 min (47 atoms, 6×6×6 k-mesh) on 16 vCPUs (AMD EPYC), summing to 16 min.", "r²SCAN relaxation in a fixed cell, 18 runs (3×3×3 k-mesh): from 14 s (48 atoms, 3 steps) to 47 s (47 atoms, 5 steps) on 16 vCPUs (AMD EPYC), summing to 9.2 min.", "Together these used 6.7 vCPU-hours.", "Its runs, timed or not, include those on the perfect crystal, but not any shared ones behind its elements' energies and its competing phases."]}}